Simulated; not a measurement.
{"formula": "BaAu2Sn", "space_group": "R-3m", "property": "Mössbauer parameters", "of": {"nucleus": "119Sn"}, "method": {"name": "r²SCAN", "program": "dft", "known_error": "In our tests its isomer shifts missed 27 measured ones by 0.12 mm/s on average, and its splittings were typically a quarter off, and too large for tin(II)."}, "notes": ["The parameters are for atoms at rest. Velocities are for the γ ray of 23.87 keV. The splitting has the sign of eQVzz, for the excited level's tabulated quadrupole moment Q of −132 mb (Stone, IAEA, INDC(NDS)-0833, 2021).", "The isomer shift is against CaSnO₃ or SnO₂, from the density at the nucleus by a straight line that is fitted to the measured shifts of 27 sites. How well it ranks similar crystals hasn't been tested.", "Spin–orbit coupling is left out, which can move the gradients at and beside Au and Sn. In our tests it moved some heavy elements' by next to nothing, and Bi's in Bi₂Se₃ by over half."], "structure": {"cell": {"a": 4.765, "c": 17.041}, "sites": [["Ba", "3a", 0, 0, 0], ["Au", "6c", 0, 0, 0.2087], ["Sn", "3b", 0, 0, 0.5]], "relaxed_in": "r²SCAN", "starting_structure": "a calculated one from the Alexandria database"}, "values": {"sites": {"Sn": {"isomer_shift_mm_per_s": 1.93, "quadrupole_splitting_mm_per_s": 0.55, "Vzz_1e21_V_per_m2": -6.68, "asymmetry": 0, "Vzz_axis": "along c"}}}, "ground_state": {"method": "r²SCAN", "program": "dft", "energy_above_hull_meV_per_atom": 94, "magnetic_order": "none"}, "notes_on_the_results": {"notes": ["By Löwdin's projections, Sn's valence shell holds 1.54 s and 3.07 p electrons, of which the p orbital along the axis of Vzz holds 1.11 electrons, and the two across it 0.98 each on average. These counts move charge from anions to cations, so they compare only between sites with like neighbours, and to about 0.03 electron. In our tests an imbalance of under 0.2 electron followed the gradient poorly. In a few test crystals an s electron was worth about +3.6 mm/s of shift, and a p electron −0.4."]}, "run_times": {"this_property": ["r²SCAN single point with electric field gradients, 2 runs (4 atoms): 13 s (4,500 k-points) and 27 s (10,976 k-points) on 16 vCPUs (AMD EPYC).", "r²SCAN single point (4 atoms, 1,960 k-points): 20 s on 4 vCPUs (AMD EPYC).", "Together these used 12 vCPU-minutes."]}}